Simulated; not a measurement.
{"formula": "MgPt2Cu", "space_group": "P4/mmm", "property": "electric field gradients and quadrupole couplings", "method": {"name": "r²SCAN", "program": "dft", "known_error": "These runs use's own PAW data, which differ from the ground state's."}, "notes": ["The gradients are for atoms at rest. Vzz is the tensor's principal value of largest size. A coupling is the size of eQVzz/h, for the isotope's tabulated quadrupole moment Q (Stone, IAEA, INDC(NDS)-0833, 2021).", "Spin–orbit coupling is left out, which can move the gradients at and beside Pt. In our tests it moved some heavy elements' by next to nothing, and Bi's in Bi₂Se₃ by over half.", "We haven't compared a gradient at Pt with measurement, so the known error doesn't cover it."], "caution": "Some of these results are doubtful; see the notes after them.", "structure": {"cell": {"a": 3.963, "c": 3.655}, "sites": [["Mg", "1a", 0, 0, 0], ["Pt", "2e", 0, 0.5, 0.5], ["Cu", "1c", 0.5, 0.5, 0]], "relaxed_in": "r²SCAN", "starting_structure": "a calculated one, made by putting other elements into a structure from the Materials Project or the Crystallography Open Database and relaxing it with the learned potential PET-OMat"}, "values": {"sites": {"Mg": {"Vzz_1e21_V_per_m2": -0.78, "asymmetry": 0.0, "isotope": "25Mg", "quadrupole_coupling_size_MHz": 3.73, "highest_NQR_line_MHz": 1.12}, "Pt": {"Vzz_1e21_V_per_m2": 13.9, "asymmetry": 0.8, "Vzz_axis": "along c"}, "Cu": {"Vzz_1e21_V_per_m2": -1.71, "asymmetry": 0.0, "isotope": "63Cu", "quadrupole_coupling_size_MHz": 9.12, "highest_NQR_line_MHz": 4.56}}}, "ground_state": {"method": "r²SCAN", "program": "dft", "energy_above_hull_meV_per_atom": 0, "magnetic_order": "none"}, "notes_on_the_results": {"notes": ["By Löwdin's projections in the DFT code, Pt's d orbitals hold 9.29 electrons, and dxy + dx²−y² − (dxz + dyz)/2 − dz² is −0.13, with z along the axis of Vzz. These counts move charge from anions to cations, so they compare only between sites with like neighbours, and to about 0.03 electron. A positive imbalance makes Vzz more positive, but uneven p orbitals, which aren't counted, often outweigh it.", "The gradient at Pt is what is left of large parts that cancel.", "At Mg and Cu, a coarser mesh of k-points may change the gradient by up to a quarter, or by 0.04 × 10²¹ V/m² where it is small."]}, "run_times": {"this_property": ["r²SCAN single point with electric field gradients (4 atoms, 16,800 k-points): 69 s on 4 vCPUs (Intel Xeon).", "r²SCAN single point with electric field gradients on a coarser k-mesh as a check (4 atoms, 6,750 k-points): 44 s on 4 vCPUs (Intel Xeon).", "r²SCAN single point (4 atoms, 3,600 k-points): 21 s on 4 vCPUs (AMD EPYC).", "Together these used 8.9 vCPU-minutes."]}}